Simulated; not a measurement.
{"formula": "SrTiO3", "space_group": "Pm-3m", "property": "a dopant's or impurity's charge states, levels and formation energy", "of": {"defect": "interstitial P"}, "series": ["Guests between the atoms in SrTiO3 (Pm-3m)", "P between the atoms in different crystals"], "results": {"r²SCAN": {"method": {"name": "r²SCAN supercell at one k-point, searched from several starting structures in PBEsol, corrected for its size, and set against HSE06's band edges, with the energies of the states that are stable or nearly so from a larger supercell of 130 atoms", "program": "VASP 6.6.1 for the supercells and the alignment of the band edges, and our DFT code for the host's permittivities, gap in HSE06 and competing phases, with our own scripts for the search, the relaxations and the size correction", "known_error": "As it's run here, against 10 measured levels of interstitials (all in Si or Ge), this method was 0.08 eV off on average, or 7% of the gap (18% at worst), where guessing mid-gap is 27% off. Any that it didn't find in the gap (2) count as at its edge. That passed our mark. The tests of the method as it's run here weren't blind: the calculation, and our rules for which values count, were refined after results on those cases had been seen, though nothing was fitted to them. Formation energies were checked only for 8 interstitial 3d metals in Si, and were 0.43 eV (16%) from measured ones on average, and mostly too low.", "formation_energies": "They are VASP's, all lowered by 0.32 eV, which is our DFT code's difference from it on single points at a charge of +5, each with its own elements. That is because VASP's PAW files here are lighter. The codes' difference can change with the guest's valence and bonds, so at another charge most of that shift may not apply."}, "values": {"host_band_gap_in_HSE06_eV": 3.33, "stable_charges": [5, 3, -1], "further_charges_may_be_stable": true, "transition_levels": [{"charges": "+5/+3", "above_valence_band_eV": 2.56, "below_conduction_band_eV": 0.77}, {"charges": "+3/-1", "above_valence_band_eV": 3.21, "below_conduction_band_eV": 0.12}], "formation_energy_with_fermi_level_at_valence_band_top_eV": {"+5": -8.85, "+3": -3.73, "-1": 9.11}, "formation_energy_with_fermi_level_in_mid_gap_eV": -0.52, "growth_for_these_energies": {"favours_the_defect": "most", "chemical_potentials_from_elements_at_0_K_eV": {"P": -0.18}, "in_equilibrium_with": ["solid TiP from the Materials Project", "solid Sr₃(PO₄)₂ from the Materials Project", "solid TiO₂ from the Materials Project"]}}, "bader_charges": {"method": "Bader's partition of r²SCAN's density in our DFT code, on VASP's structures and spins, in units of e. They are usually much smaller than formal charges.", "by_the_cell's_charge": {"+5": {"guest": 3.85, "nearest_neighbours": [{"element": "O", "count": 4, "mean_charge": -1.54, "in_the_perfect_crystal": -1.32}]}, "+3": {"guest": 2.34, "nearest_neighbours": [{"element": "O", "count": 3, "mean_charge": -1.51, "in_the_perfect_crystal": -1.32}]}, "−1": {"guest": 0.05, "nearest_neighbours": [{"element": "O", "count": 1, "mean_charge": -1.43, "in_the_perfect_crystal": -1.32}]}}}, "second_code": {"method": "Our DFT code repeated the stable states in r²SCAN as single points on VASP's structures and spins, with its own PAW files and its own energies of the elements. It then searched each for a lower electronic state, with the spin free and the atoms held. The structures, the band edges, any change in a larger supercell and any hydrogen-like estimate are taken from the first calculation, so those aren't checked.", "levels_above_valence_band": {"(+3/−1)": {"VASP_eV": 3.21, "dft_eV": 3.23, "difference_as_percent_of_the_gap": 0.6}}, "formation_energy_from_the_elements_in_mid_gap": {"dft_eV": -0.7, "difference_as_percent": -83.5}, "search_by_charge": {"+5": "It found no state more than 0.05 eV lower.", "+3": "It found no state more than 0.05 eV lower.", "−1": "It found no state more than 0.05 eV lower."}}}, "HSE06": {"method": {"name": "HSE06 supercell at one k-point, with the atoms relaxed from where r²SCAN left them after a search in PBEsol, and corrected for its size, with r²SCAN's changes of energy in a larger supercell of 130 atoms", "program": "Our DFT code, after the semilocal runs in VASP 6.6.1, with our own scripts for the search, the relaxations and the size correction", "known_error": "As it's run here, against 9 measured levels of interstitials (all in Si or Ge), this method was 0.13 eV off on average, or 12% of the gap (28% at worst), where guessing mid-gap is 26% off. Any that it didn't find in the gap (2) count as at its edge. That missed our pass mark, since it lacked over a fifth of the levels. It gave no value for 1 more. The tests of the method as it's run here weren't blind: the calculation, and our rules for which values count, were refined after results on those cases had been seen, though nothing was fitted to them."}, "values": {"host_band_gap_eV": 3.33, "stable_charges": null, "transition_levels": [{"charges": "+5/+3", "above_valence_band_eV": null, "below_conduction_band_eV": null}, {"charges": "+3/-1", "above_valence_band_eV": null, "below_conduction_band_eV": null}]}}, "DD-RSH-CAM": {"method": {"name": "DD-RSH-CAM supercell at one k-point, with the atoms relaxed from where r²SCAN left them after a search in PBEsol, and corrected for its size, with r²SCAN's changes of energy in a larger supercell of 130 atoms", "program": "Our DFT code, after the semilocal runs in VASP 6.6.1, with our own scripts for the search, the relaxations and the size correction", "known_error": "As it's run here, against 9 measured levels of interstitials (all in Si or Ge), this method was 0.23 eV off on average, or 20% of the gap (54% at worst), and mostly too high, where guessing mid-gap is 26% off. Any that it didn't find in the gap (2) count as at its edge. That missed our pass mark, since it lacked over a fifth of the levels. It gave no value for 1 more. The tests of the method as it's run here weren't blind: the calculation, and our rules for which values count, were refined after results on those cases had been seen, though nothing was fitted to them."}, "values": {"host_band_gap_eV": 4.27, "stable_charges": null, "transition_levels": [{"charges": "+5/+3", "above_valence_band_eV": null, "below_conduction_band_eV": null}, {"charges": "+3/-1", "above_valence_band_eV": null, "below_conduction_band_eV": null}]}}}, "formation_energy_from_the_elements_in_mid_gap": {"about": "The guest comes from its element at 0 K, and any atom that it replaces returns to its own, so no compound limits their chemical potentials. The Fermi level is in the middle of HSE06's gap, and each method has its own lowest charge there. The elements have r²SCAN's structures and magnetic orders in each method, but for weak moments and moves worth under 0.05 eV, and any change that r²SCAN found in a larger supercell is added in each. Unless it's noted otherwise, the r²SCAN and rev-vdW-DF2 values are VASP's, shifted by our DFT code's difference from it on single points in r²SCAN. The HSE06 value comes from the same code and supercells as its levels, with no dispersion forces. The rev-vdW-DF2 value comes from single points in VASP on r²SCAN's structures and spins, at each charge within 0.5 eV of the lowest in r²SCAN. HSE06's and rev-vdW-DF2's formation energies haven't been checked against measurements. The shift of VASP's values is 0.32 eV downwards.", "r²SCAN": {"program": "VASP, shifted towards our DFT code", "charge": 5, "energy_eV": -0.7}, "HSE06": {"program": "our DFT code", "charge": 5, "energy_eV": -1.27, "by_charge_with_fermi_level_at_valence_band_top_eV": {"+5": -9.6}}, "rev-vdW-DF2": {"program": "VASP, shifted towards our DFT code", "charge": 5, "energy_eV": -0.18}, "agreement": {"on_the_sign": "they agree", "spread_eV": 1.09, "spread_as_percent_of_the_mean_size": 152}}, "explaining_quantities": {"about": "These are for the first supercell, and the charges that came out stable, except those whose energy is only an estimate. Each functional relaxes from the last one's structure, and stops once it's predicted to gain under 8 meV more (16 in r²SCAN, after its first step), so distances may be a few hundredths of an Å off its own minimum, or still the last one's. One k-point can split bonds that should be equal, by as much as 6% for a soft centre in a narrow gap, and so a splitting of that size doesn't show a real distortion. A guest's move off its site may be false too. Orbitals are Kohn–Sham ones at the supercell's one k-point, which misses the band edges, and count from that functional's own valence-band top with no correction for the cell's charge, so they aren't transition levels. The nearest atoms needn't all be bonded.", "host_band_edges_on_r²SCAN's_structure_with_the_mean_potentials_aligned": {"r²SCAN": {"valence_band_top_eV": 0.0, "conduction_band_bottom_eV": 2.24}, "HSE06": {"valence_band_top_eV": -0.7, "conduction_band_bottom_eV": 2.63}}, "r²SCAN": {"moments_and_shares": "within VASP's atomic spheres", "by_charge": {"+5": {"nearest_atoms_Å": {"O": [1.51, 1.52, 1.54, 1.55]}, "largest_move_of_a_host_atom_Å": 1.06, "the_cell's_moment_μB": 0, "highest_filled_orbital": {"eV": -0.4, "percent_on_the_guest": 0}, "lowest_empty_orbital": {"eV": 2.54, "percent_on_the_guest": 0}}, "+3": {"nearest_atoms_Å": {"O": [1.61, 1.62, 1.62], "Sr": [2.52]}, "largest_move_of_a_host_atom_Å": 0.88, "the_cell's_moment_μB": 0, "highest_filled_orbital": {"eV": 0.75, "percent_on_the_guest": 31}, "lowest_empty_orbital": {"eV": 2.61, "percent_on_the_guest": 0}}, "-1": {"nearest_atoms_Å": {"O": [1.68, 2.54], "Ti": [2.26, 2.29]}, "largest_move_of_a_host_atom_Å": 0.67, "the_cell's_moment_μB": 0, "highest_filled_orbital": {"eV": 1.7, "percent_on_the_guest": 38}, "lowest_empty_orbital": {"eV": 2.78, "percent_on_the_guest": 0}}}}, "HSE06": {"moments_and_shares": "Hirshfeld's and Voronoi's, in our DFT code", "by_charge": {"+5": {"is_settled": false, "nearest_atoms_Å": {"O": [1.52, 1.52, 1.54, 1.55]}, "largest_move_of_a_host_atom_Å": 1.05, "the_cell's_moment_μB": 0, "highest_filled_orbital": {"eV": -0.42, "percent_on_the_guest": 0}, "lowest_empty_orbital": {"eV": 3.76, "percent_on_the_guest": 0}}, "+3": {"is_settled": false, "nearest_atoms_Å": {"O": [1.61, 1.61, 1.62], "Sr": [2.52]}, "largest_move_of_a_host_atom_Å": 0.9, "the_cell's_moment_μB": 0, "highest_filled_orbital": {"eV": 0.84, "percent_on_the_guest": 40}, "lowest_empty_orbital": {"eV": 3.84, "percent_on_the_guest": 0}}, "-1": {"is_settled": false, "nearest_atoms_Å": {"O": [1.68, 2.61], "Ti": [2.27, 2.29]}, "largest_move_of_a_host_atom_Å": 0.69, "the_cell's_moment_μB": 0, "highest_filled_orbital": {"eV": 2.06, "percent_on_the_guest": 49}, "lowest_empty_orbital": {"eV": 3.94, "percent_on_the_guest": 1}}}}, "DD-RSH-CAM": {"moments_and_shares": "Hirshfeld's and Voronoi's, in our DFT code", "by_charge": {"+5": {"is_settled": false, "nearest_atoms_Å": {"O": [1.51, 1.51, 1.53, 1.54]}, "largest_move_of_a_host_atom_Å": 1.07, "the_cell's_moment_μB": 0, "highest_filled_orbital": {"eV": -0.41, "percent_on_the_guest": 0}, "lowest_empty_orbital": {"eV": 4.7, "percent_on_the_guest": 0}}, "+3": {"is_settled": false, "nearest_atoms_Å": {"O": [1.6, 1.6, 1.61], "Sr": [2.53]}, "largest_move_of_a_host_atom_Å": 0.91, "the_cell's_moment_μB": 0, "highest_filled_orbital": {"eV": 1.08, "percent_on_the_guest": 43}, "lowest_empty_orbital": {"eV": 4.74, "percent_on_the_guest": 0}}, "-1": {"is_settled": false, "nearest_atoms_Å": {"O": [1.66, 2.65], "Ti": [2.27, 2.3]}, "largest_move_of_a_host_atom_Å": 0.71, "the_cell's_moment_μB": 0, "highest_filled_orbital": {"eV": 2.41, "percent_on_the_guest": 51}, "lowest_empty_orbital": {"eV": 4.87, "percent_on_the_guest": 2}}}}}, "structure": {"host": {"relaxed_in": "r²SCAN", "relaxed_by": "our DFT code", "cell": {"a": 3.907}, "sites": [["Sr", "1a", 0, 0, 0], ["Ti", "1b", 0.5, 0.5, 0.5], ["O", "3c", 0, 0.5, 0.5]], "starting_structure": "a measured one from the Crystallography Open Database"}, "defect_in_r²SCAN": {"supercell_vectors_Å": [[3.907, 7.813, 3.907], [3.907, 3.907, -7.813], [-3.907, 7.813, -3.907]], "the_16_nearest_atoms_from_the_guest_by_charge_Å": {"+5": [["O", 0.8, 1.25, -0.29], ["O", -0.02, -0.73, -1.33], ["O", 0.66, -0.8, 1.13], ["O", -1.22, 0.58, 0.77], ["Ti", 0.5, 1.33, 1.92], ["Sr", -2.35, -1.14, -0.52], ["Ti", 0.27, 1.18, -2.48], ["Sr", 2.63, -0.98, -0.46], ["O", -1.64, 1.12, -2.23], ["O", 0.28, -3.11, -0.35], ["O", 2.28, 1.29, 1.93], ["Ti", 0.31, -2.97, 1.56], ["O", 2.21, 0.81, -2.45], ["O", 0.04, 3.03, 1.7], ["Sr", -1.74, 3.01, -0.42], ["O", -1.7, -2.73, 1.52]], "+3": [["O", -0.01, 1.54, -0.48], ["O", 1.4, -0.43, -0.68], ["O", -1.4, -0.42, -0.7], ["Sr", -0.02, -0.54, 2.46], ["Ti", -2.11, 1.62, -0.37], ["Ti", 2.13, 1.61, -0.36], ["O", 0.01, -2.69, -0.39], ["O", 1.89, 1.4, 1.54], ["Sr", -0.01, -0.58, -2.77], ["O", -1.92, 1.43, 1.54], ["Ti", -1.89, -2.51, -0.34], ["Ti", 1.93, -2.5, -0.31], ["O", -1.89, -2.31, 1.57], ["O", 1.97, 1.52, -2.32], ["O", 1.94, -2.34, 1.57], ["O", -2.05, 1.57, -2.36]], "-1": [["O", 0.0, 1.68, 0.0], ["Ti", -2.02, 1.02, -0.05], ["Ti", 2.05, 1.02, -0.04], ["O", 0.0, -2.54, -0.09], ["Sr", 0.03, -1.08, 2.42], ["Sr", -0.04, -1.06, -2.43], ["O", 2.46, -1.01, -0.06], ["O", -2.47, -1.01, -0.02], ["O", 1.88, 1.04, -1.99], ["O", -1.95, 0.99, -2.02], ["O", 2.07, 1.0, 1.93], ["O", -2.04, 1.08, 1.92], ["Ti", 1.95, -2.78, -0.03], ["Ti", -1.97, -2.78, -0.01], ["Sr", 0.06, 3.01, 2.02], ["Sr", -0.03, 2.98, -2.07]]}}}, "notes": {"on all the methods": ["The perfect crystal gains by a distortion that a defect or a carrier set off in another calculation, so it is probably unstable at 0 K. These numbers count from the undistorted form, and a state whose cell has taken up that distortion comes out too low.", "Charges from +5 to −3 were calculated, in a supercell of 60 atoms whose images lie 9.6 Å apart. There, at one mean-value k-point, away from Γ, VASP relaxed 83 defect structures with PBEsol, and then, with r²SCAN, the best at each charge that the defect held. A relaxation stops, often at its first step in the second functional, once it is predicted to gain under 4 meV more in the first or 8 meV in the second (16 after its first step), and that gain is counted. One that runs out of steps may have up to 50 meV left. The size correction (after Kumagai and Oba) uses a static permittivity taken as over 200. In our DFT code's perturbation theory with r²SCAN a polar vibration is imaginary, at 91i cm⁻¹, so the crystal has no static permittivity of its own, and that vibration is taken as real and very soft. Of the structures in PBEsol, 36 began from random places, at charges of +5, +3 and −1, and seven of these came to no usable end. Where PBEsol left other forms near the best there, the lowest few were relaxed in r²SCAN too. Last, 15 in PBEsol began from the best structure of a nearby charge, which led to a lower state at a charge of +4. That stage, with its finds carried to nearby charges, lowered the first supercell's own state by 0.11 eV at +4. Since the first supercell's size can decide between close structures, two more of them, at charges of +3 and −1, were relaxed in r²SCAN in a larger one too. No clearly lower state came of that.", "Only its likeliest places and some random ones were calculated, so a lower one may have been missed.", "A guest that takes a host atom's site, and leaves that atom between the others, can count as this defect too, but the search often misses such forms. The values aren't compared with those of the two as separate defects, which may cost less.", "Only the nearest neighbours are listed, so longer bonds may be left out.", "Every value leaves out spin–orbit coupling, which in r²SCAN narrows the host's gap by 0.02 eV (1%).", "The host was relaxed with its symmetry kept. On a coarser k-mesh that both codes took, VASP's gap with the supercell's PAW files differs from our DFT code's in HSE06 by −0.077 eV (−2.3%), and in DD-RSH-CAM by −0.089 eV (−2.1%). The conduction-band bottom is set by our DFT code's gap, so depths below it from VASP's cells would change by as much against VASP's own.", "DD-RSH-CAM's share of exact exchange comes from the electronic permittivity in r²SCAN, and wasn't made self-consistent. Fitted to the screening in the random-phase approximation on r²SCAN's bands, its inverse range is 1.43 Å⁻¹.", "The search can still miss a lower structure. In 91 settled defects of a random sample, twelve further random starting structures at each charge that they held lowered the least energy at some Fermi level by over 0.1 eV in 11, in r²SCAN's first supercell. The median of those falls was 0.4 eV (17% of the gap), and the largest 1.9 eV. Counting unstable charges too, 27 of 424 states fell by over 0.1 eV. This record's values include no such further random structures.", "At a charge of +4, the search's last stage replaced its earlier state, for a gain of under 0.5 eV. That earlier state could still be the lower in a larger supercell or a hybrid.", "To scale any error here, 0.1 eV is 3% of this crystal's gap in HSE06. The tests and other runs of ours that the methods' notes cite mostly used earlier builds of the programs."], "on r²SCAN": ["Aligned by the mean electrostatic potential, HSE06's valence-band top lies 0.70 eV below r²SCAN's, and its conduction-band bottom 0.39 eV above r²SCAN's, whose gap is 2.24 eV with the supercell's settings. Unless it is said below, a deep level stays put while those edges move, so its depth changes by that edge's shift.", "With r²SCAN, VASP also relaxed the states that are stable or nearly so in a larger supercell, of 130 atoms whose images lie 12.4 Å apart, and corrected them likewise. That changed their energies by −0.40 eV at +5, −0.08 eV at +4, −0.21 eV at +3, −0.11 eV at +2, −0.23 eV at +1, −0.29 eV at 0 and −0.25 eV at −1. The results include those changes, while the structures are the first cell's. Any other charge takes the change of the nearest one that was repeated. Counting from the valence-band top, the first cell alone gave (+5/+3) at 2.46 eV; (+3/−1) at 3.22 eV. A still larger cell might move the formation energy by up to as much again, either way.", "The level (+5/+3) is where those two charges cross, but the charge +4 may be stable between them, since its electron might trap itself in so polar a crystal, and no distortion that would trap it was calculated. The charge of +3 may not be stable at all, since the state at a charge of +4 may lie lower. The level (+3/−1) takes more than one electron at once (negative U), and there the charge +2 lies 0.11 eV higher by a hydrogen-like estimate, +1 lies 0.23 eV higher by a hydrogen-like estimate and 0 lies 0.35 eV higher by a hydrogen-like estimate.", "At a charge of −1, it has 1 O at 1.68 Å. At a charge of +3, it has 3 O at 1.62 Å, and one Sr atom has moved 0.9 Å away from it. At a charge of +5, it has 4 O at 1.51 to 1.55 Å, and 2 O atoms have moved 1.0 to 1.1 Å towards it.", "At a charge of +1 it or the atoms near it can rearrange, but the best such structure that was found misses being stable by 0.57 eV where it comes nearest: it has 2 O at 1.66 Å, and 2 Sr atoms have moved 0.6 to 0.7 Å away from it.", "From its element at 0 K, whatever else that would form, it costs 0.18 eV less.", "At a charge of +5 the correction for the cell's size is 1.5 eV. It takes the charge as a point, and hasn't been tested here at so high a charge, so what rests on that state is less sure than usual.", "These further numbers aren't settled. By r²SCAN's own states, at +5, +4, +3, +2, +1, 0 and −1, (+5/+4) lies 0.10 eV inside the conduction band.", "O₂ is taken as no richer than at 1000 K and 1 bar, and all else is at 0 K. With the Fermi level less than 1.77 eV above the valence-band top its energy is below zero, so it would form until it had pushed the Fermi level back.", "The level (+3/−1) lies inside r²SCAN's own conduction band, and would leave the gap if it moved with that edge to HSE06's. In such a compound of Ti, HSE06's gap may be too wide as well as too narrow, and the levels' depths err with it. The edges' error also passes into the formation energies of charged states, and of those with a shallow or localised carrier.", "The chemical potentials rest on energies at 0 K in r²SCAN, by our DFT code, of the elements, the host and any competing phases, each relaxed within its symmetry and searched for lower magnetic states in small cells. Those phases were picked from lists of known and predicted crystals by earlier calculations and learned potentials' estimates, so one may have been missed. Unmeasured cells that seem to be only the host with a little of the guest weren't counted."], "on HSE06": ["Our DFT code then relaxed the perfect cell and seven of the defect's structures in HSE06, on the same lattice. The perfect cell's atoms hardly moved. The valence-band top is the perfect cell's highest level, moved by HSE06's step from its k-point to the true top, and the gap of 3.3 eV is HSE06's by our DFT code.", "At each structure's end our DFT code searched for a lower electronic state, with the net spin free. The atoms were held in that search, so it can miss a state that is lower only once they have moved. For the states that count it found none more than 0.03 eV lower.", "With r²SCAN, VASP also relaxed the states that are stable or nearly so in a larger supercell, of 130 atoms whose images lie 12.4 Å apart, and corrected them likewise. That changed their energies by −0.40 eV at +5, −0.08 eV at +4, −0.21 eV at +3, −0.11 eV at +2, −0.23 eV at +1, −0.29 eV at 0 and −0.25 eV at −1. HSE06 wasn't run in that cell, and its energies at those charges are given the same changes. Any other charge takes the change of the nearest one that was repeated.", "As the Fermi level rises through the gap, the defect's charge seems to go from +5 to +3, then −1. (+5/+3) isn't settled: at a charge of +4, its electron might trap itself in so polar a crystal, and no distortion that would trap it was calculated. Whatever that state's energy, the charges +5 and +3 cross 2.73 eV above the valence-band top and 0.60 eV below the conduction-band bottom. The charge of +3 may not be stable at all, since the state at a charge of +4 may lie lower. (+3/−1) isn't settled, and came out 3.32 eV above the valence-band top and 0.01 eV below the conduction-band bottom. It takes more than one electron at once, but there the charge +2 lies 0.00 eV higher by a hydrogen-like estimate, +1 lies 0.01 eV higher by a hydrogen-like estimate and 0 lies 0.03 eV higher by a hydrogen-like estimate, so near that a negative U isn't shown.", "Counting from the valence-band top, the study from r²SCAN's energies, in the same gap, has (+5/+3) unsettled at 2.56 eV; (+3/−1) at 3.21 eV.", "At a charge of −1, it has 1 O at 1.68 Å. At a charge of +3, it has 3 O at 1.61 Å, and one Sr atom has moved 0.9 Å away from it. At a charge of +5, it has 4 O at 1.52 to 1.55 Å, and 2 O atoms have moved 1.0 to 1.1 Å towards it.", "At a charge of +1 it can rearrange, but the best such structure that was found misses being stable by 0.56 eV where it comes nearest: it has 2 O at 1.65 Å, and 2 Sr atoms have moved 0.6 to 0.7 Å away from it.", "The defect's own relaxation in HSE06 gained 0.09 eV at +5, 0.09 eV at +4, 0.11 eV at +3, 0.11 eV at +2, 0.12 eV at +1, 0.06 eV at 0 and 0.05 eV at −1.", "At a charge of +5 the correction for the cell's size is 0.0 eV. It takes the charge as a point, and hasn't been tested here at so high a charge, so what rests on that state is less sure than usual.", "These further numbers aren't settled. By HSE06's own states, at +5, +4, +3, +2, +1, 0 and −1, (+5/+4) lies 0.42 eV inside the conduction band.", "In such a compound of Ti, HSE06's gap may be too wide as well as too narrow, and the levels' depths err with it."], "on DD-RSH-CAM": ["Our DFT code then relaxed the perfect cell and seven of the defect's structures in DD-RSH-CAM, on the same lattice. The perfect cell's atoms hardly moved. The valence-band top is the perfect cell's highest level, moved by DD-RSH-CAM's step from its k-point to the true top, and the gap of 4.3 eV is DD-RSH-CAM's by our DFT code. DD-RSH-CAM's share of exact exchange falls from 100% at short range to 18% at long range, which is the inverse of the crystal's electronic permittivity, and is half way between at 0.3 Å. Where a band edge is made of d levels whose shell isn't full, DD-RSH-CAM's gap can be far too wide: by 1 to 3 eV in the monoxides from MnO to NiO (Liu et al., 2020, J. Phys.: Condens. Matter 32, 015502). In our tests it is 0.7 eV too wide in TiO₂, whose shell is empty, and in LiCoO₂, whose cobalt has no moment, it is 6.5 eV where HSE06 gives 4.2.", "At each structure's end our DFT code searched for a lower electronic state, with the net spin free. The atoms were held in that search, so it can miss a state that is lower only once they have moved. For the states that count it found none more than 0.03 eV lower.", "With r²SCAN, VASP also relaxed the states that are stable or nearly so in a larger supercell, of 130 atoms whose images lie 12.4 Å apart, and corrected them likewise. That changed their energies by −0.40 eV at +5, −0.08 eV at +4, −0.21 eV at +3, −0.11 eV at +2, −0.23 eV at +1, −0.29 eV at 0 and −0.25 eV at −1. DD-RSH-CAM wasn't run in that cell, and its energies at those charges are given the same changes. Any other charge takes the change of the nearest one that was repeated.", "As the Fermi level rises through the gap, the defect's charge seems to go from +5 to +3, then −1. (+5/+3) isn't settled: at a charge of +4, its electron might trap itself in so polar a crystal, and no distortion that would trap it was calculated. Whatever that state's energy, the charges +5 and +3 cross 3.30 eV above the valence-band top and 0.97 eV below the conduction-band bottom. The charge of +3 may not be stable at all, since the state at a charge of +4 may lie lower. (+3/−1) isn't settled, and came out 3.89 eV above the valence-band top and 0.38 eV below the conduction-band bottom. It takes more than one electron at once (negative U), and there the charge +2 lies 0.37 eV higher by a hydrogen-like estimate, +1 lies 0.62 eV higher and 0 lies 0.54 eV higher.", "Counting from the valence-band top, the study from r²SCAN's energies, in HSE06's gap of 3.3 eV, has (+5/+3) unsettled at 2.56 eV; (+3/−1) at 3.21 eV. That puts (+3/−1) 0.12 eV below HSE06's conduction-band bottom.", "At a charge of −1, it has 1 O at 1.66 Å, and one O atom has moved 0.7 Å away from it. At a charge of +3, it has 3 O at 1.60 Å, and one Sr atom has moved 0.9 Å away from it. At a charge of +5, it has 4 O at 1.51 to 1.54 Å, and 2 O atoms have moved 1.1 Å towards it.", "At a charge of +1 it can rearrange, but the best such structure that was found misses being stable by 0.62 eV where it comes nearest: it has 2 O at 1.64 Å, and 2 Sr atoms have moved 0.6 to 0.7 Å away from it.", "The defect's own relaxation in DD-RSH-CAM gained 0.18 eV at +5, 0.12 eV at +4, 0.15 eV at +3, 0.16 eV at +2, 0.16 eV at +1, 0.11 eV at 0 and 0.10 eV at −1.", "At a charge of +5 the correction for the cell's size is 0.0 eV. It takes the charge as a point, and hasn't been tested here at so high a charge, so what rests on that state is less sure than usual.", "These further numbers aren't settled. By DD-RSH-CAM's own states, at +5, +4, +3, +2, +1, 0 and −1, (+5/+4) lies 0.09 eV inside the conduction band."]}, "run_times": ["HSE06 single point, with a search for lower states, in our DFT code (60 atoms): 207 s on 8 vCPUs (AMD EPYC).", "HSE06 relaxation, with a search for lower states, in our DFT code, 8 runs (60 to 61 atoms): 83 to 2,522 s each on 8 vCPUs (AMD EPYC, Intel Xeon).", "HSE06 band edges of the host in our DFT code (5 atoms): 6 s on 16 vCPUs (AMD EPYC).", "DD-RSH-CAM single point, with a search for lower states, in our DFT code (60 atoms): 386 s on 8 vCPUs (AMD EPYC).", "DD-RSH-CAM relaxation, with a search for lower states, in our DFT code, 8 runs (60 to 61 atoms): 120 to 3,259 s each on 8 vCPUs (AMD EPYC, Intel Xeon).", "DD-RSH-CAM band edges of the host in our DFT code (5 atoms): 7 s on 16 vCPUs (AMD EPYC).", "HSE06 single point of a reference in our DFT code (4 atoms): 20 s on 8 vCPUs (AMD EPYC).", "r²SCAN single point, with a search for lower states, in our DFT code, 4 runs (60 to 61 atoms): 30 to 62 s each on 8 vCPUs (AMD EPYC).", "r²SCAN single point of a reference in our DFT code (4 atoms): 3 s on 8 vCPUs (AMD EPYC)."]}